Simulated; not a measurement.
{"formula": "Co3Ni", "space_group": "P6_3/mmc", "property": "phonon spectrum", "method": {"name": "harmonic phonons by finite displacements in r²SCAN", "program": "The DFT code for the forces and phonopy 4.13 for the interpolation, with our own scripts for the force constants and sums", "known_error": "In our tests on crystals that r²SCAN makes magnetic metals, the highest optical frequency at Γ, without any longitudinal shift, was typically 4% from the measured one and at worst 19% (12 crystals), but it gave a stable ferromagnet (hcp Co) a large imaginary mode in two programs."}, "notes": ["The force constants are from frozen waves at 4 distinct wavevectors, on a superlattice that is at least 7 Å across. One 10.5 Å across wasn't run, since it might have passed our limits on one calculation's memory, time or number of runs.", "The electrons are smeared by 0.15 eV, which weakens any anomaly that comes from the Fermi surface.", "On a superlattice under 10 Å across the displacements may be off by 5% or more, since it has few of the long waves on which they rest.", "The sums over the modes are given whether or not the crystal survives to each temperature, and leave out anharmonicity, thermal expansion, the electrons' part and the spins' part.", "The k-points can move a metal's low modes far: in our tests a denser mesh raised one by half in one metal, and made a large imaginary one real in another.", "An instability that the Fermi surface causes between the calculated wavevectors could be missed, as could a weak one to a uniform strain.", "The Debye temperature is that of a Debye spectrum with the same mean frequency, and can lie far from the usual one, which rests on the sound waves.", "The dispersion's lines are in the reciprocal axes of the conventional cell, and run from Γ up to the wave that doubles the primitive cell. A point with * is interpolated, which is least sure for the lowest branches, and can make a real mode imaginary. On a superlattice under 10 Å across, a low mode with * can be off by half or more, as one was in our test of HfVGe.", "The remaining notes are on the crystal's structure and ground state.", "r²SCAN can give a metal moments that are too large, or that the real one lacks, and can choose the wrong order."], "structure": {"cell": {"a": 4.948, "c": 3.999}, "sites": [["Co", "6h", 0.835, 0.67, 0.25], ["Ni", "2c", "1/3", "2/3", 0.25]], "relaxed_in": "r²SCAN", "starting_structure": "a calculated one from the Materials Project"}, "values": {"has_imaginary_modes": false, "highest_frequency_cm-1": 311, "optical_frequencies_at_gamma_cm-1": [131, 131, 162, 163, 170, 170, 188, 188, 219, 219, 230, 245, 249, 255, 255, 264, 284, 284, 286, 296, 296], "frequencies_at_zone_boundary_cm-1": {"M": [111, 121, 122, 122, 182, 196, 196, 197, 198, 208, 219, 219, 222, 229, 244, 249, 250, 257, 258, 260, 276, 279, 280, 284], "A": [115, 115, 115, 115, 171, 171, 186, 186, 186, 186, 199, 199, 199, 199, 208, 208, 240, 240, 287, 287, 310, 310, 310, 310], "L": [159, 159, 162, 162, 173, 173, 189, 189, 193, 193, 193, 193, 240, 240, 246, 246, 260, 260, 276, 276, 286, 286, 298, 298]}, "dispersion_cm-1": {"(ζ, 0, 0)": {"ζ = 0": [0, 0, 0, 131, 131, 162, 163, 170, 170, 188, 188, 219, 219, 230, 245, 249, 255, 255, 264, 284, 284, 286, 296, 296], "ζ = 1/8*": [32, 36, 65, 133, 140, 163, 167, 172, 179, 184, 189, 219, 222, 233, 246, 248, 253, 255, 265, 282, 282, 285, 294, 295], "ζ = 1/4*": [64, 68, 125, 134, 160, 161, 177, 179, 184, 191, 201, 216, 229, 240, 242, 246, 252, 252, 262, 277, 279, 283, 287, 293], "ζ = 3/8*": [94, 95, 130, 145, 175, 180, 185, 187, 194, 199, 214, 223, 232, 233, 240, 245, 250, 256, 256, 273, 277, 277, 280, 289], "ζ = 1/2": [111, 121, 122, 122, 182, 196, 196, 197, 198, 208, 219, 219, 222, 229, 244, 249, 250, 257, 258, 260, 276, 279, 280, 284]}, "(ζ, ζ, 0)": {"ζ = 0": [0, 0, 0, 131, 131, 162, 163, 170, 170, 188, 188, 219, 219, 230, 245, 249, 255, 255, 264, 284, 284, 286, 296, 296], "ζ = 1/6*": [74, 82, 137, 144, 157, 160, 172, 185, 190, 196, 208, 220, 224, 243, 243, 245, 245, 257, 260, 275, 277, 282, 285, 292], "ζ = 1/4*": [108, 119, 150, 151, 156, 164, 177, 208, 209, 211, 215, 222, 233, 234, 237, 244, 252, 253, 263, 264, 274, 274, 277, 289], "ζ = 1/3*": [137, 137, 141, 147, 147, 162, 190, 204, 204, 223, 223, 231, 234, 237, 237, 248, 251, 251, 258, 266, 266, 271, 271, 290], "ζ = 1/2": [111, 121, 122, 122, 182, 196, 196, 197, 198, 208, 219, 219, 222, 229, 244, 249, 250, 257, 258, 260, 276, 279, 280, 284]}, "(0, 0, ζ)": {"ζ = 0": [0, 0, 0, 131, 131, 162, 163, 170, 170, 188, 188, 219, 219, 230, 245, 249, 255, 255, 264, 284, 284, 286, 296, 296], "ζ = 1/8*": [30, 30, 74, 137, 137, 161, 166, 166, 166, 186, 186, 217, 217, 229, 232, 247, 247, 254, 274, 284, 287, 287, 301, 301], "ζ = 1/4*": [60, 60, 142, 152, 152, 155, 155, 158, 178, 184, 184, 211, 212, 212, 226, 230, 230, 266, 279, 284, 296, 296, 308, 308], "ζ = 3/8*": [88, 88, 137, 137, 161, 171, 171, 185, 186, 186, 194, 202, 204, 204, 213, 213, 219, 265, 278, 288, 304, 304, 311, 311], "ζ = 1/2": [115, 115, 115, 115, 171, 171, 186, 186, 186, 186, 199, 199, 199, 199, 208, 208, 240, 240, 287, 287, 310, 310, 310, 310]}}, "density_of_states": {"bin_width_cm-1": 20, "percent_of_modes": [0, 0, 0, 1, 1, 2, 4, 9, 10, 14, 12, 11, 10, 11, 13, 3]}, "mean_frequency_cm-1": 216, "mean_frequency_by_element_cm-1": {"Co": 217, "Ni": 215}, "debye_temperature_of_the_mean_frequency_K": 415, "widest_gap_cm-1": 0, "zero_point_energy_meV_per_atom": 40.2, "vibrational_free_energy_meV_per_atom": {"50 K": 40, "100 K": 39, "200 K": 26, "298 K": 4, "600 K": -106, "1000 K": -311}, "vibrational_entropy_J_per_K_mol_atoms": {"50 K": 0.9, "100 K": 5.8, "200 K": 17.4, "298 K": 26.0, "600 K": 42.6, "1000 K": 55.1}, "isochoric_heat_capacity_J_per_K_mol_atoms": {"50 K": 3.0, "100 K": 12.0, "200 K": 20.3, "298 K": 22.7, "600 K": 24.4, "1000 K": 24.7}, "isochoric_specific_heat_at_298_K_J_per_g_K": 0.385, "mean_on_site_force_constant_N_per_m": {"Co": 173, "Ni": 173}, "rms_displacement_along_one_axis_at_298_K_Å": {"Co": 0.061, "Ni": 0.063}, "rms_displacement_along_one_axis_at_0_K_Å": {"Co": 0.038, "Ni": 0.038}, "rms_displacement_by_axis_at_298_K_Å": {"Co": {"c": 0.061, "perpendicular to c": 0.062}, "Ni": {"c": 0.065, "perpendicular to c": 0.062}}}, "ground_state": {"method": "r²SCAN", "program": "dft", "energy_above_hull_meV_per_atom": 0, "magnetic_order": "ferromagnetic"}, "notes_on_the_results": {"notes": ["The zone's boundary is listed only where a wave doubles the cell. The softest mode there has 70% of its kinetic energy on Co and 30% on Ni, and moves the atoms mostly perpendicular to c.", "The spectrum has no gap wider than 6 cm⁻¹.", "The forces are those of its calculated ferromagnetic order at 0 K."]}, "run_times": {"this_property": ["r²SCAN single point (8 atoms, 1,400 k-points, spin-polarised): 35 s on 4 vCPUs (Intel Xeon).", "r²SCAN single point, 14 runs (spin-polarised): from 1.7 min (8 atoms, 1,400 k-points) to 8.2 min (16 atoms, 700 k-points) on 16 vCPUs, summing to 56 min.", "phonopy, phonon spectrum and thermal properties from given force constants (8 atoms): 2 s on 4 vCPUs (Intel Xeon).", "phonopy, phonon density of states from given force constants (8 atoms): 1 s on 4 vCPUs (AMD EPYC).", "phonopy, phonon dispersion from given force constants (8 atoms): 2 s on 4 vCPUs (AMD EPYC).", "Together these used 15 vCPU-hours."]}}